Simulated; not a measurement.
{"formula": "Ti3Pd4Sb4", "space_group": "I-42m", "property": "Seebeck coefficient against doping and temperature", "of": {"carriers": "holes"}, "method": {"name": "Boltzmann equation at a constant relaxation time, on r²SCAN's bands with spin–orbit coupling", "program": "The DFT code and BoltzTraP2 26.3.1", "known_error": "In our tests on 18 doped crystals with gaps under 1 eV in r²SCAN, it missed 76 measured coefficients by 24 μV/K in the median, and nine in ten by under 100."}, "notes": ["BoltzTraP2 interpolated the bands from 156 k-points that symmetry leaves distinct, and misses further points near the edges by about 1 meV.", "Each mass is that of one parabolic band with as many holes and the same conductivity or Seebeck coefficient. Those are of the holes alone, and count the undoped crystal's own among them.", "The values without an axis are for grains of all orientations side by side.", "While one sign of carrier conducts, the coefficient depends on how the relaxation time changes with energy, and not on its length. The second set of values has scattering in proportion to the density of states, which in doped crystals missed measurements by more, nearly always falling short, and sometimes had the wrong sign.", "Doping only moves the Fermi level in the static crystal's bands, which is crude at 10²¹ per cm³. Phonon drag and polarons are left out, and whether the crystal can be so doped or so heated isn't calculated."], "caution": "Some of these results are doubtful; see the notes after them.", "structure": {"cell": {"a": 6.179, "c": 12.173}, "sites": [["Ti", "2a", 0, 0, 0], ["Ti", "4d", 0, 0.5, 0.25], ["Pd", "8i", 0.2358, 0.2358, 0.1293], ["Sb", "4c", 0, 0.5, 0], ["Sb", "4e", 0, 0, 0.2635]], "relaxed_in": "r²SCAN", "starting_structure": "a calculated one from the Open Quantum Materials Database"}, "values": {"net_doping_per_cm3": [1e+18, 1e+19, 1e+20, 1e+21], "seebeck_coefficient_microvolt_per_K": {"300 K": [628, 431, 241, 93], "600 K": [606, 530, 336, 155], "900 K": [124, 324, 380, 196]}, "seebeck_coefficient_with_scattering_by_density_of_states_microvolt_per_K": {"300 K": [560, 362, 173, 43], "600 K": [531, 460, 267, 97], "900 K": [104, 281, 322, 147]}, "seebeck_coefficient_by_axis_microvolt_per_K": {"a": {"300 K": [618, 420, 230, 83], "600 K": [625, 517, 322, 142], "900 K": [168, 346, 367, 182]}, "c": {"300 K": [746, 547, 341, 134], "600 K": [522, 597, 401, 201], "900 K": [9, 257, 424, 234]}}, "conductivity_over_relaxation_time_1e18_per_ohm_m_s": {"300 K": [0.027, 0.27, 2.6, 21], "600 K": [0.025, 0.21, 2.0, 18], "900 K": [0.24, 0.3, 1.7, 15]}, "conductivity_over_relaxation_time_by_axis_1e18_per_ohm_m_s": {"a": {"300 K": [0.038, 0.37, 3.5, 26], "600 K": [0.031, 0.26, 2.5, 21], "900 K": [0.26, 0.34, 1.9, 17]}, "c": {"300 K": [0.0066, 0.067, 0.76, 12], "600 K": [0.014, 0.11, 1.1, 12], "900 K": [0.2, 0.23, 1.1, 11]}}, "undoped_seebeck_coefficient_microvolt_per_K": {"600 K": 131, "900 K": 94}, "undoped_seebeck_coefficient_with_scattering_by_density_of_states_microvolt_per_K": {"600 K": 68, "900 K": 78}, "undoped_seebeck_coefficient_by_axis_microvolt_per_K": {"a": {"600 K": 256, "900 K": 140}, "c": {"600 K": -199, "900 K": -23}}, "undoped_conductivity_over_relaxation_time_1e18_per_ohm_m_s": {"600 K": 0.013, "900 K": 0.24}, "undoped_conductivity_over_relaxation_time_by_axis_1e18_per_ohm_m_s": {"a": {"600 K": 0.014, "900 K": 0.26}, "c": {"600 K": 0.011, "900 K": 0.2}}, "undoped_carriers_of_each_sign_per_cm3": {"600 K": 3.6e+17, "900 K": 8.3e+18}, "fermi_level_below_the_valence_band_top_eV": {"300 K": [-0.13, -0.07, 0.0, 0.1], "600 K": [-0.31, -0.2, -0.08, 0.07], "900 K": [-0.36, -0.32, -0.17, 0.02]}, "conductivity_mass_in_electron_masses": {"300 K": [1.0, 1.0, 1.1, 1.3], "600 K": [1.4, 1.4, 1.4, 1.6], "900 K": [1.7, 1.7, 1.7, 1.9]}, "seebeck_mass_in_electron_masses": {"300 K": [2.8, 2.9, 2.9, 3.3], "600 K": [3.1, 3.1, 3.1, 3.2], "900 K": [3.1, 3.1, 3.1, 3.1]}, "highest_power_factor_over_relaxation_time_1e10_W_per_m_K2_s": {"300 K": 20, "600 K": 43, "900 K": 57}, "doping_at_that_power_factor_per_cm3": {"300 K": 5e+20, "600 K": 9e+20, "900 K": 1e+21}, "seebeck_coefficient_at_that_power_factor_microvolt_per_K": {"300 K": 135, "600 K": 163, "900 K": 196}, "gap_of_these_bands_eV": 0.72}, "ground_state": {"method": "r²SCAN", "program": "dft", "energy_above_hull_meV_per_atom": 0, "magnetic_order": "none"}, "notes_on_the_results": {"notes": ["The undoped crystal's own electrons and holes change the coefficient by 10 μV/K or more up to 10¹⁸ per cm³ at 600 K and up to 10¹⁹ at 900 K, and the second set's often at heavier doping and lower temperature too. Those values hang on the gap, and on giving electrons and holes the same relaxation time.", "The bands have a gap of 0.72 eV, against a gap of 0.75 eV without spin–orbit coupling.", "Within 0.3 eV of their top, the valence bands have maxima at the zone-boundary point k = (0.5, 0.5, 0) (one valley), at Γ (one valley, shared by 2 bands, 0.02 eV lower), at Γ (one valley, 0.15 eV lower) and at the zone-boundary point k = (0.5, 0.5, 0) (2 valleys, 0.25 eV lower). Here k is in the reciprocal axes of the conventional cell. Valleys with a barrier of under 15 meV between them count as one.", "The undoped values hang on the gap, and the coefficient above all on the assumption that electrons and holes have the same relaxation time. At 300 K the gap is too wide for the sums to give them.", "The highest power factor is sought among the dopings of 10¹⁷ to 10²¹ per cm³ that give the coefficient the carriers' own sign, and leave the Fermi level within 0.5 eV of the gap. At 900 K it is still rising at one of those limits.", "The remaining notes are on the crystal's structure and ground state.", "Without spin–orbit coupling, a narrow gap in r²SCAN of a compound of Sb, Te, Hg or Tl can be too wide as well as too narrow."]}, "run_times": {"this_property": ["r²SCAN+SOC single point with band energies, 3 runs (11 atoms, 75 k-points): from 37 s (bands at 27 k-points) to 2.0 min (bands at 124 k-points) on 16 vCPUs (Intel Xeon), summing to 3.5 min.", "BoltzTraP2, band interpolation and Boltzmann transport (11 atoms, 36 bands, 156 irreducible k-points): 6 s on 4 vCPUs (AMD EPYC).", "BoltzTraP2, band interpolation and search for valleys (11 atoms, 36 bands, 156 irreducible k-points): 2 s on 4 vCPUs (AMD EPYC).", "Together these used 57 vCPU-minutes."]}}